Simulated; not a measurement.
{"formula": "TiFeCo6", "space_group": "P4/mmm", "property": "Bader charges", "method": {"name": "r²SCAN, with Bader's analysis of the density", "program": "our DFT code", "known_error": "In our tests on over 100 crystals, our DFT code's and VASP's mean charges of an element differed by 0.01 e in the median, and by about 0.3 e at most, in perchlorates, where our DFT code's match a calculation with all the electrons."}, "notes": ["A Bader charge is not an oxidation state: in a salt it's usually smaller, and in an alloy it also counts how the atoms share the space.", "Our own script averages the atoms' charges, and gives any maximum of the density on a bond between two like atoms of a non-metal or metalloid to those atoms.", "Electrons between the atoms, as in an electride, count as an atom's unless the density has a maximum there.", "The remaining notes are on the crystal's structure and ground state.", "r²SCAN puts the magnetic metals Cr, Fe and Co too low in energy beside many of their compounds, so one that has been made can seem unstable, most of all where that element is among its competing phases.", "r²SCAN can give a metal moments that are too large, or that the real one lacks, and can choose the wrong order."], "values": {"mean_charges_e": {"Ti": 1.35, "Fe": 0.33, "Co": -0.28}, "mean_basin_volumes_Å3": {"Ti": 8.9, "Fe": 10.5, "Co": 11.9}}, "structure": {"cell": {"a": 5.051, "c": 3.571}, "sites": [["Ti", "1a", 0, 0, 0], ["Fe", "1c", 0.5, 0.5, 0], ["Co", "2f", 0, 0.5, 0], ["Co", "4k", 0.2553, 0.2553, 0.5]], "relaxed_in": "r²SCAN", "starting_structure": "a calculated one from the Alexandria database"}, "ground_state": {"method": "r²SCAN", "program": "our DFT code", "energy_above_hull_meV_per_atom": 85, "magnetic_order": "ferrimagnetic"}, "run_times": {"this_property": ["Our DFT code, r²SCAN single point with Bader charges (8 atoms, 900 k-points, spin-polarised): 82 s on 4 vCPUs (AMD EPYC)."]}}